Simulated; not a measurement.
{"formula": "AgGaTe2", "space_group": "I-42d", "property": "point defect", "of": {"defect": "Sr on Ag's site"}, "method": {"name": "r²SCAN+rVV10 supercell at one k-point, searched from several starting structures in PBEsol, corrected for its size, and set against HSE06's band edges", "program": "VASP 6.6.1, with our DFT code for the band edges and the permittivity, and pydefect 0.10.1 for the correction", "known_error": "Twenty donors' levels were 0.15 eV from measured ones on average, but the seven deeper than 0.1 eV were 0.4 off and the worst 1.4; formation energies were 0.5 eV off for Schottky and Frenkel pairs, nearly all in halides, and a like calculation of neutral oxygen vacancies was 0.8 eV off."}, "notes": ["Charges from +1 to −1 were calculated, in a supercell of 48 atoms whose images lie 11.7 Å apart. There, at one mean-value k-point, away from Γ, VASP relaxed eleven defect structures with PBEsol, and then, with r²SCAN+rVV10, the best at each charge that the defect held. A relaxation stops, often at its first step in the second functional, once it is predicted to gain under 4 meV more in the first or 8 meV in the second, and that gain is counted. One that runs out of steps may have up to 50 meV left. The size correction (after Kumagai and Oba) uses a static permittivity of 11.9 to 12.3 by axis.", "Only the nearest neighbours are listed, so longer bonds may be left out.", "The remaining notes are on the crystal's structure and ground state.", "r²SCAN+rVV10 puts Cu's and Ag's filled d levels too high, so such a compound's gap is typically 0.6 to 1.1 eV too narrow, and can close.", "With spin–orbit coupling a gap in r²SCAN+rVV10 is usually too narrow, so it needn't be nearer the real one than the gap without."], "caution": "Some of these results are doubtful; see the notes after them.", "structure": {"cell": {"a": 6.327, "c": 12.049}, "sites": [["Ag", "4a", 0, 0, 0], ["Ga", "4b", 0, 0, 0.5], ["Te", "8d", 0.2685, 0.25, 0.125]], "relaxed_in": "r²SCAN+rVV10", "starting_structure": "a measured one from the Crystallography Open Database"}, "values": {"stable_charges": null, "transition_levels": null, "formation_energy_with_fermi_level_at_valence_band_top_eV": null, "formation_energy_with_fermi_level_in_mid_gap_eV": null}, "ground_state": {"method": "r²SCAN+rVV10", "program": "our DFT code", "energy_above_hull_meV_per_atom": 0, "magnetic_order": "none"}, "notes_on_the_results": {"notes": ["The band edges are HSE06's, by our DFT code, 1.2 eV apart. Aligned by the mean electrostatic potential, HSE06's valence-band top lies 0.27 eV below r²SCAN+rVV10's, and its conduction-band bottom 0.22 eV above r²SCAN+rVV10's, whose gap is 0.76 eV with the supercell's settings. These values leave out spin–orbit coupling, which narrows the ground state's gap by 0.18 eV. Unless it is said below, a deep level stays put while those edges move, so its depth changes by that edge's shift.", "The defect's levels aren't settled, since at a charge of −1 the whole cell rearranged. Started from the same rearrangement, the perfect supercell gains nothing that matters in PBEsol, so the rearrangement is the defect's own, and reaches too far for this cell.", "The study goes on without counting those runs of the defect, so none of the numbers below is settled. That leaves no calculated state at a charge of −1, though one there may be stable. It may lie far lower, so any formation energy below may be far too high, and any charge beyond those that were calculated is a guess. As the Fermi level rises through the gap, the defect's charge goes from +1 to 0. (+1/0) is shallow: no deeper state of its electron was found, and a hydrogen-like model with a calculated band mass of 0.1 free-electron masses binds it by under 0.01 eV.", "At a charge of +1, it has 4 Te at 3.10 Å, where Ag had 4 Te at 2.77 Å.", "Formation energy, not settled: 1.65 eV with the Fermi level in mid-gap (1.03 eV at the valence-band top and 2.26 eV at the conduction-band bottom), under the conditions of growth that favour the defect most, with chemical potentials, counted from the elements at 0 K, of −3.72 eV for Sr and 0.00 eV for Ag, in equilibrium with elemental Ag and solid SrGa₂Te₄ from the Materials Project.", "At a charge of −1 at least one starting structure didn't settle, or rearranged the whole cell, and is left out.", "These further numbers aren't settled. A state at a charge of −1 isn't counted, since the whole cell rearranged. If it is counted, then by r²SCAN+rVV10's own states, at +1, 0 and −1, (+1/−1) lies 0.13 eV below the conduction-band bottom.", "The remaining notes are on the crystal's structure and ground state.", "Learned potentials relaxed some other structures of this formula and put them higher, and DFT didn't calculate them, so one may still be lower."]}, "run_times": {"this_property": ["Our DFT code, r²SCAN single point, 2 runs (8 atoms): 6 s (36 k-points) and 11 s (147 k-points) on 4 vCPUs (AMD EPYC).", "Our DFT code, r²SCAN single point with band energies, 3 runs (8 atoms): from 11 s (5×5×5 k-mesh, bands at 3 k-points) to 21 s (5×5×5 k-mesh, bands at 61 k-points) on 4 vCPUs, summing to 43 s.", "Our DFT code, HSE06 single point with band energies (8 atoms, 75 k-points, bands at 1 k-point): 46 s on 16 vCPUs (Intel Xeon 6975P-C).", "Our DFT code, HSE06 single point (8 atoms, 75 k-points): 53 s on 16 vCPUs (Intel Xeon).", "Our DFT code, r²SCAN DFPT Γ-point phonons, permittivity and Born charges with their ground state (8 atoms, 147 k-points, further k-points of its own for the field's response): 2.3 min on 16 vCPUs (AMD EPYC).", "pydefect, finite-size charge corrections, 16 runs: 2 to 3 s each on 4 vCPUs, summing to 37 s.", "Its runs, timed or not, include those on the perfect crystal, and any on an element, but not those behind its hull of competing phases."]}}